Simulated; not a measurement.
{"step": "Mo(OH)* → Mo* + OH*", "face": "tetragonal MoSi₂(110)", "about": "Part of a network of reactions for the thermal atomic layer deposition of MoSi2 on itself. The slab was cut from the crystal at rev-vdW-DF2's lattice (a = 3.215, c = 7.867 Å), and is 6.8 Å thick, with its lowest 50% of atoms held and Mo and Si outermost. In rev-vdW-DF2 its surface energy is 8% above that of the lowest face that was tried, (112), at chemical potentials midway between those of the film's equilibria with its two neighbouring solids. In rev-vdW-DF2's tests of this slab with Cl, CO and an adatom, a finer k-mesh than the energies' moved an energy of adsorption by up to 0.005 eV (0.2%), a wider cell (where the site was the same) by 0.007 eV (0.3%), and more held layers by 0.04 eV (2.1%), where the percentages are of those energies' mean size. The film is taken to be this form of the crystal, though it may grow in another, or be amorphous.", "method": "Plane-wave PAW DFT in our DFT code. rev-vdW-DF2 made the structures and vibrations, from starts that learned potentials proposed, and r²SCAN+rVV10, optB88-vdW and RPBE are single points on those structures. optB88-vdW is close kin to rev-vdW-DF2, so their agreement shows little, and RPBE has no dispersion, so it binds large fragments too weakly. A star marks what is adsorbed. Each fragment is alone in its cell on a clean face, where a film that grows is crowded and rough. Energies are electronic, with no zero-point energy unless they say so. The slab is Mo28Si56, with its lowest 42 atoms held, in a cell of 1.25 nm² by 22.5 Å, with a dipole correction. Its k-mesh is 2×2 shifted for structures and 3×3 for energies, which are extrapolated from a Gaussian smearing of 0.2 eV. Each energy had a search for lower electronic states. rev-vdW-DF2's also tested for a magnet, and the other methods have spin only where it found one. Wavenumbers are with the slab held still, so by the reduced mass the stretch of a bond to one of its atoms is too low, by up to about half where that atom is much the lighter. Reactants and products are each at their lowest found, and apart, from runs that aren't among those timed here. Atoms count as bonded within 1.22 times the sum of their covalent radii plus 0.1 Å, and hollows of different stacking aren't told apart.", "search": "The learned potential PET-MAD began 18 scans and 40 guesses with the bonds half made, and refined the lowest, which it also tried at 24 other places. Another learned potential climbed from 32 copies of the lowest tops. DFT tried 4 of the lowest paths, and a lower one may exist. Moves between sites and conformers are taken to be faster than the step. One calculator jumped between all these structures, which is the likely cause of any warning on its trajectory's energy.", "known_errors": ["Against 15 barriers of small molecules on Ru, Rh, Ir and NiAl, derived from measurements (three are those of functionals that match molecular beams, one of them RPBE), the mean absolute error was 0.41 eV (46% of the mean size) in rev-vdW-DF2, 0.50 (55%) in r²SCAN+rVV10, 0.35 (39%) in optB88-vdW and 0.16 (18%) in RPBE. On average rev-vdW-DF2 put the 7 from the gas 0.56 eV (77%) too low, the 5 splittings on the surface 0.29 eV (31%) too low and the 3 recombinations 0.28 eV (22%) too high. In rev-vdW-DF2, 29 differences between them of over 0.2 eV (0.87 on average) were 58% off, and 86% had the right sign. So rev-vdW-DF2 missed our pass mark (0.2 eV and 25%, with differences under 50% off and 85% right in sign). RPBE met it. Trends between faces are barely tested. No measured case had a halogen, a precursor or a large ligand, or was on Mo or a silicide.", "In all 26 whole reactions that were checked against tabulated enthalpies (of metal halides, carbonyls and RuO₄), all four methods put the way from the gaseous precursor to the film too far uphill, by a mean 1.6 to 1.9 eV a molecule (47% to 57% of the mean size). Their spread doesn't show this error, and how it's shared among the steps is unknown.", "A random 162 steps were searched again on PET-MAD alone, about three times as hard and from another seed. In rev-vdW-DF2 its top was over 0.1 eV lower (about 14% of a typical barrier) in 24, and that much higher in 11. Only 10 of the lower ones were converged saddles that lead to the products, and those were at most 0.5 eV lower.", "As a test of the program alone, VASP made r²SCAN+rVV10 single points on the same structures for 1099 steps of smaller fragments without spin. Its barriers differed from our DFT code's by a mean 0.004 eV (0.6% of their mean size), and by at most 0.03."], "outcome": "The top is a saddle that was converged on DFT's forces, with a negative curvature along its mode. DFT relaxations from its two sides gave the structures before and after it. Those could stop at 0.05 eV/Å, so either may be a shelf and no true minimum.", "top_above_the_reactants_eV": {"rev-vdW-DF2": 0.87, "r²SCAN+rVV10": 0.85, "optB88-vdW": 0.9, "RPBE": 1.17, "range": "0.32 eV, 34% of their mean size (0.05 eV without RPBE)"}, "reaction_energy_eV": {"rev-vdW-DF2": 0.62, "r²SCAN+rVV10": 0.67, "optB88-vdW": 0.63, "RPBE": 0.88, "range": "0.26 eV, 37% of their mean size (0.05 eV without RPBE)", "signs": "agree"}, "rates": {"about": "By transition-state theory, at kT/h over the highest in free energy of the top and the two sides, with no tunnelling, diffusion or count of equivalent paths. Where two fragments meet, a constant is per site, and is to be multiplied by both coverages. The adsorbate's atoms vibrate harmonically on a rigid slab, with imaginary modes and those under 50 cm⁻¹ raised to that, which understates the entropy of what is loosely bound.", "°C": [200, 300, 400], "forward": {"rev-vdW-DF2_zero_point_change_to_the_top_eV": 0.01, "rev-vdW-DF2_prefactor_over_the_top_at_300_°C_per_s": "7.6e+11", "log10_rate_constant_per_s": {"rev-vdW-DF2": [2.5, 4.1, 5.3], "r²SCAN+rVV10": [2.7, 4.3, 5.4], "optB88-vdW": [2.2, 3.9, 5.0], "RPBE": [-0.7, 1.5, 3.0], "range": [3.4, 2.8, 2.4], "range_without_RPBE": [0.5, 0.4, 0.4]}}, "backward": {"rev-vdW-DF2_zero_point_change_to_the_top_eV": -0.03, "rev-vdW-DF2_prefactor_over_the_top_at_300_°C_per_s": "7.1e+12", "log10_rate_constant_per_s": {"rev-vdW-DF2": [10.5, 10.9, 11.2], "r²SCAN+rVV10": [11.1, 11.5, 11.7], "optB88-vdW": [10.2, 10.7, 11.1], "RPBE": [10.0, 10.6, 10.9], "range": [1.1, 0.9, 0.8], "range_without_RPBE": [0.9, 0.8, 0.6]}}}, "in_rev-vdW-DF2": {"apart": {"Mo(OH)*": "Mo to 1 Mo and 2 Si", "Mo*": "Mo to 2 Mo and 2 Si", "OH*": "O to 1 Mo and 1 Si"}, "along_the_path": {"before": {"eV_against_the_top_on_the_structures_mesh": -0.47, "parting_Mo1–O2_Å": 2.08, "bonded": "Mo to 2 Mo and 2 Si; O to 1 Mo"}, "top": {"eV_against_the_top_on_the_structures_mesh": 0.0, "parting_Mo1–O2_Å": 2.27, "bonded": "Mo to 2 Mo and 2 Si; O to 1 Mo and 1 Si"}, "after": {"eV_against_the_top_on_the_structures_mesh": -0.18, "parting_Mo1–O2_Å": 3.31, "bonded": "Mo to 2 Mo and 2 Si; O to 1 Mo and 1 Si"}}, "at_the_top": {"bonds_to_the_slab_Å": {"Mo1–Si(s)": [2.31, 2.31], "Mo1–Mo(s)": [2.78, 2.79], "O2–Si(s)": [2.16], "O2–Mo(s)": [2.24]}, "own_bonds_Å": {"Mo1–O2": 2.27, "O2–H3": 0.98}, "bader_charge_e": -0.7, "bader_charges_e": {"Mo1": -0.02, "O2": -1.22, "H3": 0.54}, "work_function_eV": {"clean": 4.45, "with_it": 3.96}, "d_band_centre_of_the_bonded_atoms_when_clean_eV": -0.11, "largest_move_of_a_slab_atom_Å": 0.31, "wavenumbers_cm-1": "104i 80 190 240 263 352 580 766 3514", "structure_Å": "Mo1 0.00 0.00 1.65; O2 2.25 -0.29 1.72; H3 2.74 -0.83 2.38; Si(s) -1.03 -1.25 0.02; Si(s) 0.85 1.24 -0.11; Mo(s) -1.70 1.41 -0.03; Mo(s) 1.61 -1.55 -0.02; Si(s) 3.42 0.57 0.12"}}, "run_times": ["a search for a fragment's poses with the learned potential PET-MAD (87 atoms): 218 s on 16 vCPUs (Intel Xeon).", "a search for a step's saddles with the learned potential PET-MAD (87 atoms): 2,102 s on 16 vCPUs (Intel Xeon).", "rev-vdW-DF2 search for a saddle and its ends in our DFT code, with the learned potential PET-MAD choosing the steps, 2 runs (87 atoms): 873 to 1,153 s each on 16 vCPUs (AMD EPYC, Intel Xeon).", "rev-vdW-DF2 relaxation of a slab in our DFT code (84 atoms): 23 s on 16 vCPUs (AMD EPYC).", "rev-vdW-DF2 single point on a slab in our DFT code, with a search for lower electronic states, 3 runs (84 to 87 atoms): 35 to 324 s each on 16 vCPUs (AMD EPYC, Intel Xeon).", "r²SCAN+rVV10 single point on a slab in our DFT code, with a search for lower electronic states, 2 runs (84 to 87 atoms): 251 to 327 s each on 16 vCPUs (Intel Xeon).", "optB88-vdW single point on a slab in our DFT code, with a search for lower electronic states, 2 runs (84 to 87 atoms): 51 to 63 s each on 16 vCPUs (AMD EPYC, Intel Xeon).", "RPBE single point on a slab in our DFT code, with a search for lower electronic states, 2 runs (84 to 87 atoms): 31 to 101 s each on 16 vCPUs (AMD EPYC, Intel Xeon).", "searches for saddles and their ends with a learned potential, and not DFT (87 atoms): 15 s on one shared H100.", "rev-vdW-DF2 force constants of an adsorbate by finite differences in our DFT code (87 atoms): 249 s on 16 vCPUs (AMD EPYC)."]}